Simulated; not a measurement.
{"formula": "Sr4Al6O12Se", "space_group": "I-43m", "property": "Raman spectrum", "method": {"name": "harmonic modes at Γ, from force constants, Born charges and Raman tensors by perturbation theory in r²SCAN, with Placzek's formula for a powder's areas at 532 nm and 300 K, off resonance", "program": "The DFT code, with our own scripts for the modes, their symmetries and their areas", "known_error": "In our tests on 40 insulators, half of 110 measured Raman lines were met within 1.4%, and nine in ten within 7%; the line of largest area was the one that is measured strongest in 8 of 10 crystals (whose spectra we took from memory), and no efficiency was set against a measured one."}, "notes": ["Strongest means of largest area. Widths aren't calculated, and a narrow line may stand taller.", "Only a few kinds of bond are examined in naming a mode's motion, so it may also stretch others.", "Polar modes are given at their transverse frequencies, with only the Raman area that is scattered within about 15 cm⁻¹ of those. Their longitudinal and oblique waves scatter at other frequencies, and are left out of the lines, the total and the shares.", "Stability away from Γ wasn't calculated.", "The remaining notes are on the crystal's structure and ground state.", "The gap in r²SCAN is typically 20 to 30% too narrow, by our tests."], "values": {"lines_allowed_by_symmetry": 18, "strongest_line_cm-1": 97, "strongest_line_percent_of_area": 38, "strongest_line_efficiency_1e-9_per_cm_per_sr": 46, "total_efficiency_1e-9_per_cm_per_sr": 120, "lines": [{"frequency_cm-1": 68, "symmetry": "T2", "area_percent_of_strongest": "<1", "kinetic_energy_and_motion": "O 52%, Sr 35%"}, {"frequency_cm-1": 97, "symmetry": "A1", "area_percent_of_strongest": 100, "kinetic_energy_and_motion": "Sr 83%, O 17%"}, {"frequency_cm-1": 100, "symmetry": "T2", "area_percent_of_strongest": 28, "kinetic_energy_and_motion": "Se 49%, O 21%, Sr 16%"}, {"frequency_cm-1": 120, "symmetry": "E", "area_percent_of_strongest": 37, "kinetic_energy_and_motion": "Sr 99%"}, {"frequency_cm-1": 134, "symmetry": "T2", "area_percent_of_strongest": "<1", "kinetic_energy_and_motion": "Sr 65%, Se 32%"}, {"frequency_cm-1": 187, "symmetry": "T2", "area_percent_of_strongest": 17, "kinetic_energy_and_motion": "O 48%, Sr 35%, Al 17%"}, {"frequency_cm-1": 212, "symmetry": "A1", "area_percent_of_strongest": 7, "kinetic_energy_and_motion": "O 84%, Sr 16%"}, {"frequency_cm-1": 288, "symmetry": "T2", "area_percent_of_strongest": 5, "kinetic_energy_and_motion": "O 94%"}, {"frequency_cm-1": 291, "symmetry": "E", "area_percent_of_strongest": 1, "kinetic_energy_and_motion": "O 89%"}, {"frequency_cm-1": 392, "symmetry": "T2", "area_percent_of_strongest": 2, "kinetic_energy_and_motion": "O 57%, Al 43%"}, {"frequency_cm-1": 403, "symmetry": "T2", "area_percent_of_strongest": 6, "kinetic_energy_and_motion": "O 78%, Al 20%"}, {"frequency_cm-1": 423, "symmetry": "A1", "area_percent_of_strongest": 26, "kinetic_energy_and_motion": "O 99%"}, {"frequency_cm-1": 445, "symmetry": "E", "area_percent_of_strongest": 14, "kinetic_energy_and_motion": "O 88%"}, {"frequency_cm-1": 511, "symmetry": "E", "area_percent_of_strongest": 4, "kinetic_energy_and_motion": "Al 67%, O 33%"}, {"frequency_cm-1": 629, "symmetry": "T2", "area_percent_of_strongest": 2, "kinetic_energy_and_motion": "Al 76%, O 24%; stretches Al–O"}, {"frequency_cm-1": 681, "symmetry": "T2", "area_percent_of_strongest": 14, "kinetic_energy_and_motion": "Al 75%, O 25%; stretches Al–O"}, {"frequency_cm-1": 863, "symmetry": "T2", "area_percent_of_strongest": "<1", "kinetic_energy_and_motion": "O 75%, Al 25%; stretches Al–O"}, {"frequency_cm-1": 913, "symmetry": "E", "area_percent_of_strongest": 1, "kinetic_energy_and_motion": "O 89%; stretches Al–O"}], "optical_modes_by_where_symmetry_allows_them": {"Raman": "3A1 + 5E", "Raman and infrared": "10T2", "neither Raman nor infrared": "2A2 + 7T1"}, "mean_electronic_permittivity": 2.76}, "structure": {"cell": {"a": 9.319}, "sites": [["Sr", "8c", 0.1921, 0.1921, 0.1921], ["Al", "12d", 0.25, 0.5, 0], ["O", "24g", 0.1537, 0.1537, 0.453], ["Se", "2a", 0, 0, 0]], "relaxed_in": "r²SCAN", "starting_structure": "a calculated one from the Materials Project"}, "ground_state": {"method": "r²SCAN", "program": "dft", "energy_above_hull_meV_per_atom": 2, "magnetic_order": "none"}, "notes_on_the_results": {"notes": ["In the vibration at 97 cm⁻¹, with the largest move of an atom taken as 0.1 Å, the first-order changes of length include +0.10 Å for Sr–Se (3.10 Å long)."]}, "run_times": {"this_property": ["r²SCAN DFPT Γ-point phonons, permittivity and Born charges with their ground state (23 atoms, 3×3×3 k-mesh, further k-points of its own for the field's response): 6 s on one H100 GPU.", "r²SCAN DFPT Raman tensors and χ⁽²⁾ with their ground state (23 atoms, 2×2×2 k-mesh, 3×3×3 k-mesh for the density and further k-points of its own for the field's response): 26 s on 16 vCPUs (AMD EPYC).", "Together these used 6.9 vCPU-minutes and 6 s of an H100."]}}